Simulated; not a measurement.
{"formula": "KLiIrBr6", "space_group": "P-31c", "property": "magnetic ground state among collinear orders", "method": {"name": "r²SCAN+rVV10", "program": "The DFT code, and the DFT code for spin–orbit coupling, in r²SCAN's locally collinear form", "known_error": "On oxides and halides that come out as metals without a U in our tests, it told rightly whether a magnet has a net moment or is an antiferromagnet in 25 of 44, and gave moments to 32 of 38 that have no magnetic order. Its competing phases and elements may have used any of our builds. Put on one zero, their energies agreed within 0.13 meV per atom in nine of ten, but about one magnetic run in fifty ended in another state."}, "notes": ["The moments are spins alone, and a site's is that within a sphere whose radius is about 0.4 of its atom's shortest bond. That holds only a third to three quarters of a 4d or 5d ion's spin.", "The values with spin–orbit coupling rest on a further run, with no atom moved and the spins started along c. All the others leave it out.", "The ground state's two gaps alone don't show whether spin–orbit coupling has inverted the bands.", "Without a U, r²SCAN+rVV10 can turn an insulating oxide or halide with moments into a metal.", "The magnetic orders were compared without spin–orbit coupling, which is strong on Ir, and can change which is lowest.", "r²SCAN+rVV10 can give a metal moments that are too large, or that the real one lacks, and can choose the wrong order."], "caution": "Some of these results are doubtful; see the notes after them.", "values": {"magnetic_order": "ferromagnetic", "kind_of_order_is_decided_in_this_method": false, "net_moment_μB_per_formula_unit": 1.0, "magnetisation_T": 0.043, "site_moments_μB": {"Ir": 0.5, "Br": 0.05}, "spin_polarisation_at_fermi_level_percent": -99, "whole_band_gap_of_the_insulating_spin_eV": 2.35, "with_spin_orbit": {"sizes_of_spin_moments_μB": {"Ir": 0.16}, "net_spin_moment_μB_per_formula_unit": 0.31}, "without_it_on_the_same_k_points": {"sizes_of_spin_moments_μB": {"Ir": 0.51}, "net_spin_moment_μB_per_formula_unit": 1.0}, "list_of_orders": [{"order": "parallel spins", "energy_meV_per_magnetic_atom": 0}, {"order": "spins opposed in none of the Ir–Ir pairs at 6.65 Å and half at 7.94 Å", "energy_meV_per_magnetic_atom": 0.7}, {"order": "spins opposed in none of the Ir–Ir pairs at 6.65 Å and all at 7.94 Å", "energy_meV_per_magnetic_atom": 1.2}, {"order": "spins opposed in half of the Ir–Ir pairs at 6.65 Å and none at 7.94 Å", "energy_meV_per_magnetic_atom": 3.9}, {"order": "spins opposed in all of the Ir–Ir pairs at 6.65 Å and none at 7.94 Å", "energy_meV_per_magnetic_atom": 4.9}]}, "structure": {"cell": {"a": 6.684, "c": 13.982}, "sites": [["K", "2b", 0, 0, 0], ["Li", "2c", "1/3", "2/3", 0.25], ["Ir", "2d", "2/3", "1/3", 0.25], ["Br", "12i", 0.0209, 0.378, 0.6466]], "relaxed_in": "r²SCAN+rVV10", "starting_structure": "a calculated one from the Alexandria database"}, "ground_state": {"method": "r²SCAN+rVV10", "program": "The DFT code, and the DFT code for spin–orbit coupling, in r²SCAN's locally collinear form", "energy_above_hull_meV_per_atom": 73}, "notes_on_the_results": {"notes": ["By their coarse meshes of k-points, the list's energies can be several meV off.", "The polarisation is averaged over about 0.1 eV, and is negative since it favours the minority spin.", "The magnetic order is undecided, since the lowest states are too close to rank with confidence. One of them has opposed spins and no net moment, and the values are for another.", "This is the lowest state found from 16 collinear starts. The list's distances and energies, per Ir, are from rougher runs with fewer k-points, on one structure close to the final one. With the two compared states relaxed and with the full k-points, the best other state lies 0.6 meV per Ir higher. The list leaves out further states, from +5.5 up.", "Parallel spins gain 9.5 meV per Ir on leaving the crystal's symmetry, under which the electrons share a degenerate level's orbitals equally. That comes from filling some of those orbitals rather than others, together with the distortion, and mostly from the filling if the atoms hardly move.", "A distortion to a lower symmetry strains the crystal by up to 1.2% and shifts atoms by up to 0.06 Å, which is averaged out in the structure that is given. Before that averaging, Ir has 6 Br (4 at 2.47 and 2 at 2.49 Å).", "It is a half-metal, with its gap in the majority spin.", "The run with the coupling has a gap of 0.21 eV, and the ground state has none without it, where one under 0.05 eV counts as none. The spins' common axis was held where it started, and another may be lower in energy.", "With spin–orbit coupling, Ir's spin density can point many ways within each atom, and r²SCAN has no unique form for that. The run with it takes the locally collinear form, which follows the spin's direction at each point. The gap and Ir's spin can depend strongly on that choice, and on the code. The projected form, which is the DFT code's default and takes only the spin along one axis, tends to give narrower gaps, and the multicollinear form wider ones. None is known to be the most accurate.", "The integral of the spin density's size, whatever its direction, is 1.05 μB per formula unit with the coupling and 1.07 without it."]}}